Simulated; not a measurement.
{"material": "amorphous SiO₂/largely crystalline HfO₂ with an oxide layer of 75% Y and 25% Mg", "family": "dipole layers between amorphous silica and largely crystalline hafnia", "design": {"dopant": "Mg", "codopant": "Y", "share": 75}, "added_cations_1e14_per_cm2": {"Mg": 1.81, "Y": 5.44}, "method": "Learned potentials made this structure. NEP89 quenched the two films, and PET-MAD relaxed them, and then, with every mass set to 25 u, melted the middle of the stack at 5000 K, held it at 3200 K for 4.5 ps, cooled it to 1400 K in 9 ps and then to 100 K, and relaxed it. r²SCAN at 500 eV (PAW, Γ point, dipole correction) then relaxed it for up to 12 steps, towards 0.12 eV/Å. Atoms tagged 0 stayed where the potentials put them, and those tagged 2 moved as one body. The undoped stacks' and crystalline oxides' values were calculated beforehand in the DFT code, with the same PAW files. A threshold shift is the vacuum step of a blank, which is the same stack with a layer of HfO₂, less this stack's.", "check_against_measurements": "This method missed its check: for six elements, differences between mean shifts were 0.32 V off, where 0.25 was allowed and predicting no change gives 0.44. That supports a large change's direction, and not its size. The other quantities are unchecked. Measured with Y alone, in other stacks: −0.14 V for 0.1 nm of its oxide, and −0.22 V for 0.7 nm (Zheng et al., IEEE Transactions on Electron Devices, 2022).", "limits": "There is no silicon channel, gate metal or fixed charge, and the layer was put at the interface by hand. The potentials have no explicit long-range electrostatics. PET-MAD's energies favour large dipoles more than r²SCAN's do, so it probably exaggerates differences between layers. The slab's free faces can set its gap. The melt's height is fixed by an assumed volume for each oxide, which the added thickness mostly repeats.", "note": "This is one small glass. Its step scatters from glass to glass by 0.6 to 1.2 V, depending on the layer, so only the mean of many is a prediction. A state's shares are as the DFT code divides it among the atoms, and another division would give other shares.", "zero_of_the_shifts": "The blank only adds HfO₂ to HfO₂, which should shift nothing, yet its vacuum step lies 0.26 ± 0.05 V from that of the stack with no layer, for an unknown cause. So the zero of these shifts is unsure by about that much, and those from the blank were mostly more negative than the measured ones.", "threshold_shift_of_all_cells_V": {"mean": -0.417, "standard_error": 0.074, "cells": 127, "mean_from_the_stack_with_no_layer": -0.151}, "r2SCAN": {"vacuum_step_hafnia_less_silica_eV": -1.03, "slab_gap_eV": 4.072, "highest_filled_state_shares": {"O": 0.96, "Si": 0.0, "Hf": 0.04, "Mg": 0.0, "Y": 0.0}, "lowest_empty_state_shares": {"O": 0.38, "Si": 0.0, "Hf": 0.61, "Mg": 0.01, "Y": 0.0}, "threshold_shift_V": -0.265, "largest_force_left_eV_per_angstrom": 0.088, "dopants": {"Mg": {"effective_coordination_number": 4.06, "oxygen_bond_angstrom": 1.947, "share_of_its_oxygens_on_Si": 0.56, "share_of_its_oxygens_on_Hf": 0.44}, "Y": {"effective_coordination_number": 6.14, "oxygen_bond_angstrom": 2.308, "share_of_its_oxygens_on_Si": 0.5, "share_of_its_oxygens_on_Hf": 0.57}}, "Si_O_Si_bridges": 41, "oxygens_on_one_Si": 14, "O_O_bonds": 0}, "structure_from_the_learned_potentials": {"cell_angstrom": [10.5, 10.5, 29.0], "elements": "O O Si O O O O Si O O O Si O O O Si O Si Si O O O O O O O Si O Si Si O O O Si O O Si O Si O Si O O O O Si O O Si O Si O O O O Si O O Si O O Si Si O O Si Si O Si Si O O O O Hf O O O O O O O O O Hf Hf O Hf Hf O O Hf O Hf O O O Hf O Hf Hf O O O O O O Hf Hf O O O Hf Hf O O Hf O Hf O O Hf O O O Hf O O O O Hf Hf O Hf O O O Hf O O O O Hf Hf O O O O Mg Mg O O O O Y O Y Y O Y O Y Y", "tags": "1000100110000110010010110010011010101111100110011111001110000100111100112212111222122212111221121121212122212211121212112222122111122211211121211111111111111111111", "positions_angstrom": [[6.461, 9.441, 9.803], [10.329, 9.98, 5.494], [3.38, 1.358, 6.197], [6.757, 5.049, 8.391], [0.876, 9.497, 9.987], [6.169, 8.656, 5.694], [4.841, 9.188, 7.876], [3.974, 8.58, 11.777], [1.805, 5.625, 14.539], [3.032, 5.545, 5.269], [8.821, 7.913, 5.57], [7.364, 7.682, 6.238], [7.902, 3.769, 6.422], [7.545, 7.286, 10.506], [2.841, 2.481, 10.275], [0.332, 0.782, 6.313], [10.494, 8.426, 7.602], [4.006, 2.182, 9.21], [10.331, 9.633, 8.692], [9.469, 2.91, 8.418], [9.082, 4.71, 10.437], [4.723, 3.605, 9.018], [3.382, 6.712, 16.417], [4.934, 0.937, 9.677], [10.488, 4.592, 6.714], [1.016, 7.548, 5.304], [10.064, 3.737, 9.718], [3.54, 8.05, 5.932], [9.413, 3.357, 6.858], [2.779, 5.315, 15.878], [10.181, 5.61, 13.256], [0.295, 0.471, 7.916], [0.258, 2.679, 10.836], [10.304, 8.426, 5.972], [1.866, 8.912, 15.44], [1.853, 0.997, 5.877], [0.933, 8.835, 11.46], [5.659, 5.374, 10.693], [5.486, 0.202, 13.528], [8.46, 0.89, 11.305], [1.805, 2.782, 11.441], [9.912, 2.078, 5.99], [6.963, 6.157, 5.934], [6.808, 2.985, 10.489], [0.883, 4.583, 9.182], [3.625, 4.202, 6.035], [1.872, 6.428, 7.435], [2.4, 8.133, 11.981], [7.608, 8.438, 9.332], [3.916, 9.114, 10.266], [6.097, 4.213, 9.664], [0.661, 9.784, 12.789], [3.558, 1.579, 7.804], [3.666, 2.724, 5.346], [6.003, 1.212, 12.372], [4.999, 9.86, 9.338], [4.209, 9.79, 12.858], [4.324, 0.111, 5.73], [2.386, 6.914, 5.951], [5.187, 4.408, 6.403], [7.48, 7.823, 7.837], [6.408, 6.53, 11.528], [4.714, 9.126, 6.275], [2.556, 3.998, 7.259], [10.393, 7.664, 11.747], [0.966, 4.634, 13.475], [7.311, 1.944, 11.68], [4.581, 0.945, 14.661], [6.7, 4.818, 6.78], [1.29, 4.928, 7.67], [7.408, 5.937, 12.615], [8.908, 9.379, 9.361], [6.342, 5.837, 23.666], [1.092, 8.591, 21.906], [0.652, 2.628, 16.264], [1.084, 5.863, 21.715], [2.745, 4.393, 19.983], [2.434, 2.033, 15.664], [0.936, 9.561, 17.862], [4.596, 8.593, 21.894], [4.594, 0.618, 21.709], [6.342, 0.587, 23.662], [4.925, 4.312, 17.774], [2.84, 5.838, 23.66], [9.845, 9.711, 22.204], [8.09, 1.874, 23.299], [1.998, 7.128, 18.738], [8.091, 7.123, 23.296], [1.031, 0.344, 19.436], [7.458, 5.057, 17.591], [5.753, 1.95, 19.918], [4.592, 1.876, 23.293], [4.591, 3.341, 21.904], [4.67, 0.411, 19.209], [8.283, 2.856, 18.851], [9.842, 8.276, 23.731], [6.359, 4.469, 20.15], [7.694, 2.44, 17.008], [6.34, 8.278, 23.718], [2.645, 8.39, 17.324], [4.592, 7.128, 23.288], [0.201, 0.804, 15.12], [6.34, 3.028, 23.728], [8.371, 0.634, 16.422], [1.088, 3.339, 21.903], [9.839, 5.834, 23.666], [8.098, 8.588, 21.906], [8.452, 6.9, 16.98], [9.837, 4.458, 22.196], [9.838, 3.026, 23.724], [9.627, 8.16, 15.554], [10.025, 5.955, 17.817], [8.127, 8.833, 19.6], [2.838, 4.459, 22.196], [4.104, 4.564, 15.346], [2.845, 8.277, 23.717], [9.997, 9.937, 16.43], [9.845, 0.585, 23.675], [8.172, 4.943, 19.429], [4.264, 9.523, 17.604], [2.839, 3.027, 23.723], [2.845, 9.71, 22.192], [8.097, 0.612, 21.718], [4.593, 5.863, 21.711], [0.501, 1.66, 18.032], [1.09, 1.874, 23.295], [2.846, 0.586, 23.66], [9.826, 9.869, 20.062], [8.423, 8.981, 17.642], [6.417, 9.74, 19.948], [4.553, 3.568, 19.535], [6.342, 4.459, 22.198], [8.088, 3.334, 21.904], [1.089, 7.125, 23.295], [5.959, 1.13, 17.391], [1.892, 4.251, 12.191], [8.089, 5.862, 21.714], [1.154, 5.409, 18.979], [1.796, 4.502, 16.965], [2.83, 10.122, 19.934], [1.087, 0.616, 21.714], [10.046, 4.613, 20.097], [6.348, 9.71, 22.193], [5.868, 5.477, 16.37], [3.598, 1.978, 18.551], [1.801, 1.622, 12.54], [6.309, 7.418, 16.904], [0.329, 3.324, 14.14], [9.128, 6.226, 11.553], [7.588, 1.932, 20.325], [6.537, 9.778, 14.288], [7.652, 6.034, 15.34], [8.004, 6.969, 19.228], [8.1, 2.724, 12.902], [8.364, 4.384, 14.221], [9.25, 3.322, 16.098], [2.4, 0.352, 14.262], [4.439, 2.482, 16.32], [5.175, 7.513, 11.994], [0.571, 7.672, 14.016], [6.525, 3.474, 15.67], [6.388, 9.644, 16.431], [9.98, 1.351, 12.763]]}, "structure_after_r2SCAN": {"cell_angstrom": [10.5, 10.5, 29.0], "elements": "O O Si O O O O Si O O O Si O O O Si O Si Si O O O O O O O Si O Si Si O O O Si O O Si O Si O Si O O O O Si O O Si O Si O O O O Si O O Si O O Si Si O O Si Si O Si Si O O O O Hf O O O O O O O O O Hf Hf O Hf Hf O O Hf O Hf O O O Hf O Hf Hf O O O O O O Hf Hf O O O Hf Hf O O Hf O Hf O O Hf O O O Hf O O O O Hf Hf O Hf O O O Hf O O O O Hf Hf O O O O Mg Mg O O O O Y O Y Y O Y O Y Y", "tags": "1000100110000110010010110010011010101111100110011111001110000100111100112212111222122212111221121121212122212211121212112222122111122211211121211111111111111111111", "positions_angstrom": [[6.462, 9.553, 9.75], [10.329, 9.98, 5.494], [3.38, 1.358, 6.197], [6.757, 5.049, 8.391], [0.899, 9.531, 9.945], [6.169, 8.656, 5.694], [4.841, 9.188, 7.876], [3.879, 8.63, 11.747], [1.604, 5.845, 14.393], [3.032, 5.545, 5.269], [8.821, 7.913, 5.57], [7.364, 7.682, 6.238], [7.902, 3.769, 6.422], [7.43, 7.356, 10.469], [2.766, 2.559, 10.237], [0.332, 0.782, 6.313], [10.494, 8.426, 7.602], [3.958, 2.212, 9.215], [10.331, 9.633, 8.692], [9.469, 2.91, 8.418], [9.031, 4.796, 10.356], [4.723, 3.605, 9.018], [3.088, 6.936, 16.352], [4.855, 0.96, 9.715], [10.488, 4.592, 6.714], [1.016, 7.548, 5.304], [10.02, 3.793, 9.692], [3.54, 8.05, 5.932], [9.413, 3.357, 6.858], [2.546, 5.548, 15.748], [9.993, 5.738, 13.152], [0.295, 0.471, 7.916], [0.178, 2.739, 10.814], [10.304, 8.426, 5.972], [1.621, 9.058, 15.347], [1.853, 0.997, 5.877], [0.873, 8.901, 11.427], [5.544, 5.459, 10.616], [5.347, 0.287, 13.452], [8.339, 0.941, 11.333], [1.728, 2.883, 11.403], [9.912, 2.078, 5.99], [6.963, 6.157, 5.934], [6.771, 3.072, 10.502], [0.864, 4.608, 9.178], [3.625, 4.202, 6.035], [1.872, 6.428, 7.435], [2.314, 8.181, 11.937], [7.573, 8.501, 9.305], [3.896, 9.106, 10.22], [6.058, 4.266, 9.658], [0.585, 9.882, 12.722], [3.558, 1.579, 7.804], [3.666, 2.724, 5.346], [5.853, 1.354, 12.348], [4.968, 9.897, 9.325], [4.077, 9.889, 12.777], [4.324, 0.111, 5.73], [2.386, 6.914, 5.951], [5.187, 4.408, 6.403], [7.48, 7.823, 7.837], [6.287, 6.602, 11.471], [4.714, 9.126, 6.275], [2.556, 3.998, 7.259], [10.278, 7.774, 11.67], [0.807, 4.803, 13.351], [7.212, 2.02, 11.692], [4.476, 0.964, 14.666], [6.7, 4.818, 6.78], [1.29, 4.928, 7.67], [7.293, 5.974, 12.519], [8.906, 9.395, 9.36], [5.948, 6.202, 23.484], [0.698, 8.956, 21.724], [0.472, 2.855, 16.113], [0.689, 6.228, 21.532], [2.365, 4.704, 19.801], [2.249, 2.172, 15.541], [0.618, 9.837, 17.708], [4.201, 8.958, 21.712], [4.2, 0.983, 21.527], [5.948, 0.952, 23.48], [4.647, 4.576, 17.584], [2.445, 6.204, 23.478], [9.45, 10.076, 22.021], [7.696, 2.239, 23.117], [1.668, 7.427, 18.661], [7.696, 7.488, 23.114], [0.673, 0.625, 19.278], [7.179, 5.357, 17.425], [5.38, 2.295, 19.783], [4.198, 2.241, 23.11], [4.196, 3.707, 21.721], [4.333, 0.733, 19.049], [7.957, 3.171, 18.71], [9.447, 8.641, 23.549], [5.954, 4.834, 19.969], [7.453, 2.705, 16.85], [5.945, 8.643, 23.536], [2.343, 8.642, 17.243], [4.197, 7.493, 23.105], [-0.002, 0.99, 14.993], [5.945, 3.393, 23.545], [8.087, 0.912, 16.224], [0.693, 3.704, 21.721], [9.444, 6.199, 23.484], [7.703, 8.953, 21.724], [8.172, 7.194, 16.793], [9.443, 4.823, 22.014], [9.444, 3.391, 23.542], [9.328, 8.438, 15.378], [9.818, 6.291, 17.503], [7.76, 9.134, 19.422], [2.444, 4.824, 22.014], [3.866, 4.819, 15.173], [2.451, 8.643, 23.535], [9.673, 10.185, 16.281], [9.451, 0.951, 23.493], [7.771, 5.243, 19.283], [3.945, 9.81, 17.465], [2.445, 3.392, 23.541], [2.45, 10.076, 22.01], [7.703, 0.977, 21.536], [4.198, 6.228, 21.528], [0.207, 1.959, 17.904], [0.696, 2.24, 23.113], [2.452, 0.952, 23.478], [9.428, 10.196, 19.875], [8.089, 9.279, 17.472], [6.051, 10.058, 19.769], [4.179, 3.89, 19.342], [5.947, 4.824, 22.015], [7.694, 3.7, 21.721], [0.694, 7.49, 23.113], [5.707, 1.423, 17.304], [1.76, 4.389, 12.092], [7.695, 6.227, 21.532], [0.792, 5.72, 18.812], [1.553, 4.7, 16.784], [2.48, 10.456, 19.776], [0.693, 0.981, 21.532], [9.672, 4.986, 19.905], [5.954, 10.076, 22.01], [5.605, 5.762, 16.189], [3.289, 2.292, 18.34], [1.741, 1.753, 12.525], [6.01, 7.69, 16.724], [0.214, 3.484, 14.032], [9.013, 6.322, 11.46], [7.209, 2.25, 20.141], [6.417, 9.851, 14.158], [7.399, 6.28, 15.173], [7.791, 7.267, 19.035], [7.997, 2.812, 12.898], [8.148, 4.562, 14.134], [9.057, 3.546, 15.982], [2.253, 0.448, 14.22], [4.224, 2.731, 16.17], [5.074, 7.568, 12.006], [0.326, 7.825, 13.96], [6.303, 3.723, 15.507], [6.056, 9.934, 16.288], [9.883, 1.484, 12.73]]}, "run_times": ["melt and quench of 2 cells with the learned potential PET-MAD, 64 runs (163 atoms): 2,088 to 6,359 s each on 4 vCPUs (AMD EPYC, Intel Xeon).", "r²SCAN relaxation, 127 runs (163 atoms): 118 to 863 s each on 16 vCPUs (AMD EPYC, Intel Xeon).", "HSE06 single point, 4 runs (163 atoms): 732 to 803 s each on 16 vCPUs (AMD EPYC, Intel Xeon)."]}